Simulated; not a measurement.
{"formula": "La8RuRh2Ir", "space_group": "P2/m", "property": "electric field gradients and quadrupole couplings", "method": {"name": "r²SCAN", "program": "dft", "known_error": "These runs use's own PAW data, which differ from the ground state's."}, "notes": ["The gradients are for atoms at rest. Vzz is the tensor's principal value of largest size. A coupling is the size of eQVzz/h, for the isotope's tabulated quadrupole moment Q (Stone, IAEA, INDC(NDS)-0833, 2021). A site's number counts its element's sites in the structure's order.", "Spin–orbit coupling is left out, which can move the gradients at and beside Ir. In our tests it moved some heavy elements' by next to nothing, and Bi's in Bi₂Se₃ by over half."], "caution": "Some of these results are doubtful; see the notes after them.", "structure": {"cell": {"a": 6.762, "b": 8.583, "c": 6.801, "beta": 90.48}, "sites": [["La", "2m", 0.276, 0, 0.3257], ["La", "2n", 0.2799, 0.5, 0.3282], ["La", "4o", 0.2155, 0.2468, 0.8277], ["Ru", "1a", 0, 0, 0], ["Rh", "2l", 0.5, 0.2499, 0.5], ["Ir", "1b", 0, 0.5, 0]], "relaxed_in": "r²SCAN", "starting_structure": "a calculated one from the Alexandria database"}, "values": {"sites": {"La1": {"Vzz_1e21_V_per_m2": 3.97, "asymmetry": 0.96, "isotope": "139La", "quadrupole_coupling_size_MHz": 19.8, "highest_NQR_line_MHz": 3.82}, "La2": {"Vzz_1e21_V_per_m2": 5.11, "asymmetry": 0.05, "isotope": "139La", "quadrupole_coupling_size_MHz": 25.4, "highest_NQR_line_MHz": 5.45}, "La3": {"Vzz_1e21_V_per_m2": 5.13, "asymmetry": 0.69, "isotope": "139La", "quadrupole_coupling_size_MHz": 25.6, "highest_NQR_line_MHz": 5.2}, "Ru": {"Vzz_1e21_V_per_m2": 2.97, "asymmetry": 0.26, "isotope": "101Ru", "quadrupole_coupling_size_MHz": 33.1, "highest_NQR_line_MHz": 9.78}, "Rh": {"Vzz_1e21_V_per_m2": 4.56, "asymmetry": 0.65}, "Ir": {"Vzz_1e21_V_per_m2": 12.0, "asymmetry": 0.06, "Vzz_axis": "along b", "isotope": "191Ir", "quadrupole_coupling_size_MHz": 237, "highest_NQR_line_MHz": 119}}}, "ground_state": {"method": "r²SCAN", "program": "dft", "energy_above_hull_meV_per_atom": 18, "magnetic_order": "none"}, "notes_on_the_results": {"notes": ["By Löwdin's projections in the DFT code, Ir's d orbitals hold 8.10 electrons, and dxy + dx²−y² − (dxz + dyz)/2 − dz² is −0.01, with z along the axis of Vzz. These counts move charge from anions to cations, so they compare only between sites with like neighbours, and to about 0.03 electron. A positive imbalance makes Vzz more positive, but uneven p orbitals, which aren't counted, often outweigh it.", "The gradient at Ir is less sure than the known error says.", "At La1, La2, La3, Ru and Rh, a coarser mesh of k-points may change the gradient by up to a quarter, or by 0.04 × 10²¹ V/m² where it is small.", "Where the asymmetry is near 1, Vzz's sign and axis say little."]}, "run_times": {"this_property": ["r²SCAN single point with electric field gradients (12 atoms, 490 k-points): 2.3 min on 4 vCPUs (Intel Xeon).", "r²SCAN single point with electric field gradients on a coarser k-mesh as a check (12 atoms, 216 k-points): 82 s on 4 vCPUs (Intel Xeon).", "r²SCAN single point (12 atoms, 216 k-points): 31 s on 16 vCPUs (AMD EPYC).", "Together these used 23 vCPU-minutes."]}}